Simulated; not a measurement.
{"formula": "LiSc3I8", "space_group": "R-3m", "property": "plasma frequency and Fermi velocity", "method": {"name": "r²SCAN+rVV10", "program": "The DFT code and BoltzTraP2 26.3.1", "known_error": "In our tests on 28 metals, its plasma frequencies missed the measured ones by 13% in the median and were mostly too high, most of all in the magnets Fe and FeSn, at 1.7 and 2.6 times the measured."}, "notes": ["BoltzTraP2 interpolated the bands from 366 irreducible k-points. The sums over the Fermi surface are at 300 K, without spin–orbit coupling. The plasma frequency is Drude's, unscreened. All electrons are taken to have one mean free path λ, which isn't calculated. Correlations that make electrons heavier are left out.", "These are the figures of the magnetic order that is given, and can change much with that order.", "The remaining notes are on the crystal's structure and ground state.", "Without a U, r²SCAN+rVV10 can turn an insulating oxide or halide with moments into a metal.", "r²SCAN+rVV10 can give a metal moments that are too large, or that the real one lacks, and can choose the wrong order."], "caution": "The crystal's structure or ground state is in some doubt; see the notes after the results.", "values": {"plasma_frequency_eV": 1.61, "rms_fermi_velocity_1e5_m_per_s": 3.61, "resistivity_times_mean_free_path_1e-16_ohm_m2": 70.4, "lowest_plasma_frequency_eV": 0.46, "highest_plasma_frequency_eV": 1.95, "resistivity_times_mean_free_path_along_best_axis_1e-16_ohm_m2": 48.3, "resistivity_times_mean_free_path_along_worst_axis_1e-16_ohm_m2": 846, "spin_polarisation_of_current_percent": 100}, "structure": {"cell": {"a": 8.223, "c": 20.936}, "sites": [["Li", "3a", 0, 0, 0], ["Sc", "9e", 0.5, 0, 0], ["I", "6c", 0, 0, 0.249], ["I", "18h", 0.1661, 0.8339, 0.5848]], "relaxed_in": "r²SCAN+rVV10", "starting_structure": "a calculated one from the Alexandria database"}, "ground_state": {"method": "r²SCAN+rVV10", "program": "dft", "energy_above_hull_meV_per_atom": 1, "magnetic_order": "ferromagnetic", "kind_of_order_is_decided_in_this_method": false}, "notes_on_the_results": {"notes": ["The plasma frequency is 1.95 eV in the ab plane and 0.46 along c, with a root mean square of 1.61.", "The resistivity times λ is 48.3 × 10⁻¹⁶ Ω m² in the ab plane and 846 along c, with a harmonic mean of 70.4.", "The mean plasma frequency is 1.61 eV for the majority spin and 0.01 eV for the minority spin, which add in squares. In these sums the two spins have 0.26 and 0.00 states per eV and atom. With one relaxation time, the current's spin polarisation is 100%, in favour of the majority spin.", "The remaining notes are on the crystal's structure and ground state.", "The crystal's relaxation began in space group C2/m with 12 atoms in the primitive cell, and ended within 0.03 Å of the higher symmetry of space group R-3m.", "The magnetic order is undecided, since the lowest states are too close to rank with confidence."]}, "run_times": {"this_property": ["r²SCAN+rVV10 single point with band energies, 5 runs (12 atoms, 6×6×6 k-mesh, spin-polarised): from 41 s (bands at 320 k-points) to 1.8 min (bands at 366 k-points) on 16 vCPUs, summing to 5.3 min.", "BoltzTraP2, band interpolation and Boltzmann transport, 3 runs (12 atoms, 8 bands): from 3 s (57 irreducible k-points) to 4 s (366 irreducible k-points) on 4 vCPUs (Intel Xeon), summing to 10 s.", "Together these used 86 vCPU-minutes."]}}